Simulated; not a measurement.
{"formula": "ZrP2S6", "space_group": "P4_2/m", "property": "point defect", "of": {"defect": "Se on S's site", "site": ["S", "4j", 0.1807, 0.8405, 0]}, "method": {"name": "HSE06 supercell at one k-point, with the atoms held where r²SCAN left them after a search in PBEsol, and corrected for its size", "program": "VASP 6.6.1, with our DFT code for the band gap and the permittivities, and pydefect 0.10.1 for the correction", "known_error": "This sort of defect wasn't checked systematically, but donors' levels deeper than 0.1 eV were 0.3 eV from measured ones on average, and anion vacancies' 0.5 eV."}, "notes": ["VASP then ran HSE06 on six of the defect's structures and on the perfect cell, with the atoms held. Those are the states that were stable in r²SCAN or might become so, and the hybrid hasn't tested any other charge. The valence-band top is the perfect cell's highest level, moved by r²SCAN's step from its k-point to the true top, and the gap of 2.5 eV is HSE06's by our DFT code.", "An electron that might trap itself beside it wasn't sought. Only the nearest neighbours are listed, so longer bonds may be left out.", "The remaining notes are on the crystal's structure and ground state.", "The gap in r²SCAN is typically 20 to 30% too narrow, by our tests."], "caution": "Some of these results are doubtful; see the notes after them.", "values": {"host_band_gap_eV": 2.5, "stable_charges": [2, 0], "transition_levels": [{"charges": "+2/0", "above_valence_band_eV": 0.11, "below_conduction_band_eV": 2.39}]}, "structure": {"cell": {"a": 6.8, "c": 9.548}, "sites": [["Zr", "2e", 0, 0, 0.25], ["P", "4j", 0.0554, 0.3431, 0], ["S", "4j", 0.1807, 0.8405, 0], ["S", "8k", 0.207, 0.3066, 0.1791]], "relaxed_in": "r²SCAN", "starting_structure": "a calculated one from the Materials Project"}, "ground_state": {"method": "r²SCAN", "program": "our DFT code", "energy_above_hull_meV_per_atom": 0, "magnetic_order": "none"}, "notes_on_the_results": {"notes": ["Charges from +2 to −2 were calculated, in a supercell of 54 atoms whose images lie 9.6 Å apart. There, at one mean-value k-point, away from Γ, VASP relaxed 16 defect structures with PBEsol, and then, with r²SCAN, the best at each charge that the defect held. A relaxation stops, often at its first step in the second functional, once it is predicted to gain under 4 meV more in the first or 8 meV in the second, and that gain is counted. One that runs out of steps may have up to 50 meV left. The size correction (after Kumagai and Oba) uses a static permittivity of 7.3 to 11.9 by axis. Of two sites it is on the one that is lowest at a charge of 0, by 0.08 eV in PBEsol. Its other charges were started only there, and on another site its levels may differ.", "As the Fermi level rises through the gap, the defect's charge goes from +2 to 0. (+2/0) lies 0.11 eV above the valence-band top and 2.39 eV below the conduction-band bottom. It takes more than one electron at once (negative U), and there the charge +1 lies 0.22 eV higher. No negative state was found to be stable in the gap (though the crossing (0/−1) lies only 0.43 eV inside the conduction band).", "Counting from the valence-band top, the study from r²SCAN's energies, in the same gap, has (+2/0) at 0.15 eV.", "At a charge of 0, it has 1 P at 2.19 Å, where S had 1 P at 2.03 Å. At a charge of +2, it has 1 S at 2.31 Å and 1 P at 2.35 Å, where S had 1 P at 2.03 Å, and lies 1.1 Å off the site.", "That near the valence-band top, and at so high a charge, (+2/0) may not lie in the gap at all, given the error of the correction for the cell's size.", "HSE06 often makes so wide a gap too narrow, by a few tenths of an eV or, in the widest, by over 2 eV, so levels may lie further from one edge or both than is given, and one just inside the true gap may be missed.", "Another form of this crystal is 1 meV per atom lower, so this one may be unstable to a distortion that this supercell can't hold."]}, "run_times": {"this_property": ["Our DFT code, r²SCAN single point (18 atoms, 36 k-points): 9 s on 4 vCPUs (AMD EPYC).", "Our DFT code, HSE06 single point with band energies (18 atoms, 32 k-points, bands at 2 k-points): 99 s on 16 vCPUs (AMD EPYC).", "Our DFT code, r²SCAN single point with band energies (18 atoms, 54 k-points, bands at 4 k-points): 12 s on 4 vCPUs (AMD EPYC).", "Our DFT code, r²SCAN DFPT Γ-point phonons, permittivity and Born charges with their ground state (18 atoms, 36 k-points, further k-points of its own for the field's response): 63 s on 16 vCPUs (AMD EPYC).", "pydefect, finite-size charge corrections, 34 runs: 2 to 9 s each on 4 vCPUs, summing to 2.1 min.", "Its runs, timed or not, include those on the perfect crystal, and the semilocal search for the defect's structures."]}}